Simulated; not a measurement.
{"subject": "A step of wet etching: the Si–O bond of Si(OSi(OH)₃)₂F–OSi(OH)₃, attacked in water by OH⁻, with 3 further water molecules", "context": "The cluster is a free molecule that stands for one site of SiO₂, with no lattice to hold it. The etchant is met in TMAH, KOH and ammonia baths. Clusters and etchants are crossed systematically, so this needn't be a workable etch, and one step's rate isn't a film's etch rate.", "cluster_smiles": "O[Si](O)(O)O[Si:1](F)(O[Si](O)(O)O)[O:2][Si](O)(O)O", "etchant_smiles": "[OH-:3]", "numbered_atoms": "1 is the centre, 2 leaves it, and 3 or an atom like it attacks. Protons on N, O, S and halogens are free to move, so the names are of the starting forms.", "total_charge": -1, "method": {"search": "A learned potential (OrbMol-v2), with a correction for the solvent that we fitted to DFT, searched at random for the complexes, intermediates and saddles, with protons passing directly or by way of the other molecules. It kept only paths on which the named etchant breaks the named bond, though a water may bind the centre too, and which leave the cluster's other bonds whole. So an attack by another of the molecules, on another bond or on a capping group may be faster. Most of that search ran on a quicker network that we taught to copy the potential, which then refined the lowest. All structures are closed shells, so no path by way of radicals, or of the solid's own electrons and holes, was searched.", "structures_and_vibrations": "B3LYP-D4 in PySCF, in a C-PCM continuum of water with SMD's radii (but at least 2 Å for metals), then converged the lowest candidates, followed each saddle downhill to both its ends by relaxations in short steps, and gave the vibrations, by differences of its forces. Its basis is def2-SVP on H to F, and def2-TZVP on heavier atoms without the main groups' f functions, with diffuse functions on N, chalcogens and halogens. Every structure, vibration and energy here is from DFT or beyond. ", "energies": "Final energies are single points by PySCF, in the def2-TZVPD basis with density fitting, in SMD's continuum of water at 25 °C, with SMD18's radii for Br and I and at least 2 Å for each metal. Elements past Kr have def2's scalar-relativistic core potentials, and there is no other relativity, no spin–orbit coupling and no counterpoise correction. The second continuum is C-PCM, with 1.2 times the van der Waals radii (1.32 Å for H, and at least 2.4 Å for metals) and no surface tensions. The values in a vacuum are on the same structures. There most ions with two or more negative charges don't bind their last electrons, which only the basis holds in. CCSD(T) is a composite estimate of its basis limit in a vacuum, with ωB97M-V's solvation energy added: Hartree–Fock in quadruple zeta, MP2's correlation extrapolated from triple and quadruple zeta (both by PySCF), and Psi4's DLPNO-CCSD(T) less its local MP2 in triple zeta, with its normal cut-offs, but for a tight one on pairs and looser ones on triples. The bases are jun-cc-pV(n+d)Z for H, B to F and Al to Cl, cc-pwCVnZ for the d block, and aug-cc-pwCVnZ less its highest diffuse shell for the heavier p block, with core potentials from Cu on. The d block's outer cores and the heavier p block's d shells are correlated, and other cores are frozen. On 14 small reactions of ours, the local approximation was 0.014 eV (0.6% of their mean size) from canonical CCSD(T) on average, and at most 0.04 eV (3%), and bound every complex a little too weakly.", "charges_and_bond_orders": "Charges, Wiberg's bond orders (both in intrinsic atomic orbitals) and frontier levels are ωB97M-V's in SMD. Atoms are numbered by their lines in that point's own structure, and angles are in degrees.", "free_energies": "A free energy adds to each method's energy the zero-point and thermal terms of a rigid rotor and harmonic oscillator, with Grimme's free-rotor entropy for soft modes, at 1 mol/L. Each state is the lowest arrangement that was found for it, with no symmetry number or entropy of conformers, so values are for one bond. Changes of conformer and of hydrogen bonds, the moves of protons away from an intermediate's centre or within the reactants' and products' complexes, and a metal's uptake of water are all taken to be fast.", "barriers_and_rates": "The barrier is the largest rise in free energy along the path, from the separate reactants, their complex, or any intermediate that is reached before that rise's top. B3LYP-D4, with estimated thermal terms, judges which minima off the path are so reached. But where such a minimum seemed deep enough to raise the barrier, and its way in lay within about 30 kJ/mol of that top, ωB97M-V at 25 °C settles it for all methods. Every method's barrier is along the path that is lowest by ωB97M-V, which needn't be its own lowest. Rates are Eyring's, with no tunnelling or recrossing. The continuum is that of pure water at 25 °C at every temperature, which is a rough stand-in for a hot or concentrated bath, and its own entropy is counted in the energy. Bringing molecules together costs a gas's entropy here, so a barrier from the separate reactants probably grows too fast with temperature, by roughly 15 kJ/mol in 100 K, and these rates give no reliable activation energy."}, "known_errors": "These calculations missed their check against measurements, in every method. On 31 measured rates of molecules in water, ωB97M-V's barriers are 13 kJ/mol (17%) off on average, which is over a hundredfold in rate. It orders 49 of 53 clearly different pairs of molecules' rates rightly, but its differences are about as far off as the measured ones are large. Against 19 etch rates of Si, Ge and their compounds, each taken as one site's barrier, it's 27 kJ/mol (30%) off, and orders only 16 of 21 clear pairs rightly, so it doesn't predict selectivities. Its 22 activation energies are 30 kJ/mol (51%) too low on average. No molecule tested an oxidation, fluoride's attack on Si, or any bond of Si or Ge but Si–O, and nothing tested HfO₂, ZrO₂, a low-k film or any III–V compound but AlN. For Si–O bonds, ωB97M-V's barriers are 13 kJ/mol (19%) too high on average for four methylsiloxanes with H₃O⁺ and OH⁻, but 30 (30%) too low against six etch rates of silica. Water's own path also runs in such a bath, so a barrier above water's doesn't mean that this etchant slows the step. In our own tests, three new searches in place of the one, with an earlier and less thorough way of following them up, moved 102 barriers by 4 kJ/mol (6%) on average, 13 of them by over 10, and by at most 26. Converging and vibrating the structures again in a triple-zeta basis on every atom moved 21 smaller cases' barriers by 1.2 kJ/mol (1.4%) on average, and by at most 4. The forces leave out the grid's response. Adding it, on a finer grid, moved 34 structures' free energies by 0.3 kJ/mol on average (0.4% of a typical barrier), and by at most 3.", "separate_reactants": {"about": "The zero of every level is the cluster alone at 1 mol/L, and the etchant together with its waters at 1 mol/L, each in the continuum.", "cluster": {"centre": "Si6", "centre's_charge": 2.04, "centre's_neighbours": [{"atoms": "Si6–O13", "group": "O(Si), which leaves", "length_ang": 1.612, "bond_order": 0.74, "charge": -1.02, "hydrogen_bonds_accepted": 0}, {"atoms": "Si6–O5", "group": "O(Si)", "length_ang": 1.611, "bond_order": 0.74, "charge": -1.02, "hydrogen_bonds_accepted": 0, "angle_from_the_leaving_atom": 111}, {"atoms": "Si6–F7", "group": "F", "length_ang": 1.593, "bond_order": 0.65, "charge": -0.57, "hydrogen_bonds_accepted": 0, "angle_from_the_leaving_atom": 108}, {"atoms": "Si6–O8", "group": "O(Si)", "length_ang": 1.611, "bond_order": 0.74, "charge": -1.02, "hydrogen_bonds_accepted": 0, "angle_from_the_leaving_atom": 111}], "highest_filled_eV": -11.605, "lowest_empty_eV": 0.393}, "etchant_with_its_waters": {"molecules": "OH⁻ + 3 H₂O", "highest_filled_eV": -9.85}}, "mechanism": "associative: the centre takes a new group, and the bond breaks afterwards", "lowest_path_found": [{"point": "the reactants' complex", "molecules": "Si₄H₈O₁₂F⁻ + 4 H₂O", "free_energy_at_25_C_kJ_per_mol": {"ωB97M-V": -51.0, "PBE0-D3(BJ)": -57.8, "r²SCAN-D4": -62.1, "LC-ωPBE-D3(BJ)": -47.3, "ωB97M-V in C-PCM": -57.8}, "energy_without_thermal_terms_by_ωB97M-V_kJ_per_mol": -135.0, "centre": "Si6", "centre's_charge": 2.02, "centre's_neighbours": [{"atoms": "Si6–O13", "group": "O(Si), which leaves", "length_ang": 1.609, "bond_order": 0.75, "charge": -1.02, "hydrogen_bonds_accepted": 0}, {"atoms": "Si6–O5", "group": "O(Si)", "length_ang": 1.614, "bond_order": 0.73, "charge": -1.02, "hydrogen_bonds_accepted": 0, "angle_from_the_leaving_atom": 111}, {"atoms": "Si6–F7", "group": "F", "length_ang": 1.603, "bond_order": 0.63, "charge": -0.58, "hydrogen_bonds_accepted": 0, "angle_from_the_leaving_atom": 108}, {"atoms": "Si6–O8", "group": "O(Si)", "length_ang": 1.608, "bond_order": 0.77, "charge": -1.02, "hydrogen_bonds_accepted": 0, "angle_from_the_leaving_atom": 113}]}, {"point": "held point 1", "what": "No clearly lower saddle was found for this part, in which Si6–O18 forms. So B3LYP-D4 held that bond at a series of lengths, and relaxed each structure from its neighbour, starting from an arrangement that the learned potential had searched for. All of that scan lies under a minimum with the bond whole, in another arrangement, so this is that minimum, with the bond held. Any barrier between the two arrangements isn't counted.", "scan's_lengths_ang": [2.08, 2.22, 2.39, 2.55], "scan's_B3LYP-D4_energies_above_a_minimum_with_the_bond_whole_kJ_per_mol": [-3.3, -8.7, -16.4, -24.6], "free_energy_at_25_C_kJ_per_mol": {"ωB97M-V": 3.8, "PBE0-D3(BJ)": 6.7, "r²SCAN-D4": -1.8, "LC-ωPBE-D3(BJ)": 9.6, "ωB97M-V in C-PCM": -0.8}, "energy_without_thermal_terms_by_ωB97M-V_kJ_per_mol": -87.9, "centre": "Si6", "centre's_charge": 1.95, "centre's_neighbours": [{"atoms": "Si6–O13", "group": "O(Si), which leaves", "length_ang": 1.644, "bond_order": 0.69, "charge": -1.02, "hydrogen_bonds_accepted": 0}, {"atoms": "Si6–O5", "group": "O(Si)", "length_ang": 1.7, "bond_order": 0.61, "charge": -1.02, "hydrogen_bonds_accepted": 0, "angle_from_the_leaving_atom": 98}, {"atoms": "Si6–F7", "group": "F", "length_ang": 1.622, "bond_order": 0.61, "charge": -0.59, "hydrogen_bonds_accepted": 0, "angle_from_the_leaving_atom": 117}, {"atoms": "Si6–O8", "group": "O(Si)", "length_ang": 1.631, "bond_order": 0.72, "charge": -1.03, "hydrogen_bonds_accepted": 0, "angle_from_the_leaving_atom": 120}, {"atoms": "Si6–O18", "group": "OH₂", "length_ang": 2.07, "bond_order": 0.31, "charge": -0.72, "hydrogen_bonds_accepted": 0, "angle_from_the_leaving_atom": 85}]}, {"point": "intermediate 1", "what": "an adduct", "molecules": "Si₄H₁₀O₁₃F⁻ + 3 H₂O", "free_energy_at_25_C_kJ_per_mol": {"ωB97M-V": 3.6, "PBE0-D3(BJ)": 6.5, "r²SCAN-D4": -2.0, "LC-ωPBE-D3(BJ)": 9.4, "ωB97M-V in C-PCM": -1.0}, "energy_without_thermal_terms_by_ωB97M-V_kJ_per_mol": -87.9, "centre": "Si6", "centre's_charge": 1.95, "centre's_neighbours": [{"atoms": "Si6–O13", "group": "O(Si), which leaves", "length_ang": 1.644, "bond_order": 0.69, "charge": -1.02, "hydrogen_bonds_accepted": 0}, {"atoms": "Si6–O5", "group": "O(Si)", "length_ang": 1.7, "bond_order": 0.61, "charge": -1.02, "hydrogen_bonds_accepted": 0, "angle_from_the_leaving_atom": 98}, {"atoms": "Si6–F7", "group": "F", "length_ang": 1.622, "bond_order": 0.61, "charge": -0.59, "hydrogen_bonds_accepted": 0, "angle_from_the_leaving_atom": 117}, {"atoms": "Si6–O8", "group": "O(Si)", "length_ang": 1.631, "bond_order": 0.72, "charge": -1.03, "hydrogen_bonds_accepted": 0, "angle_from_the_leaving_atom": 120}, {"atoms": "Si6–O18", "group": "OH₂", "length_ang": 2.07, "bond_order": 0.31, "charge": -0.72, "hydrogen_bonds_accepted": 0, "angle_from_the_leaving_atom": 85}]}, {"point": "saddle 1", "what": "Between the two ends of its descents, H25 moves from O18 to O10.", "unstable_mode_per_cm": "465i", "that_mode_mostly_changes": ["O10–H25", "O18–H25"], "free_energy_at_25_C_kJ_per_mol": {"ωB97M-V": -0.2, "PBE0-D3(BJ)": 0.2, "r²SCAN-D4": -8.7, "LC-ωPBE-D3(BJ)": 0.7, "ωB97M-V in C-PCM": -4.8}, "energy_without_thermal_terms_by_ωB97M-V_kJ_per_mol": -83.5, "note": "By ωB97M-V, with the thermal terms, it lies under a neighbouring minimum, and so is no barrier from that side.", "centre": "Si6", "centre's_charge": 1.93, "centre's_neighbours": [{"atoms": "Si6–O13", "group": "O(Si), which leaves", "length_ang": 1.741, "bond_order": 0.57, "charge": -1.01, "hydrogen_bonds_accepted": 1}, {"atoms": "Si6–O5", "group": "O(Si)", "length_ang": 1.65, "bond_order": 0.68, "charge": -1.03, "hydrogen_bonds_accepted": 0, "angle_from_the_leaving_atom": 96}, {"atoms": "Si6–F7", "group": "F", "length_ang": 1.632, "bond_order": 0.61, "charge": -0.59, "hydrogen_bonds_accepted": 0, "angle_from_the_leaving_atom": 90}, {"atoms": "Si6–O8", "group": "O(Si)", "length_ang": 1.664, "bond_order": 0.68, "charge": -1.03, "hydrogen_bonds_accepted": 0, "angle_from_the_leaving_atom": 93}, {"atoms": "Si6–O18", "group": "OH₂", "length_ang": 1.9, "bond_order": 0.43, "charge": -0.76, "hydrogen_bonds_accepted": 0, "angle_from_the_leaving_atom": 174}], "other_changing_bonds": [{"atoms": "O10–H25", "length_ang": 1.302, "bond_order": 0.34}, {"atoms": "O18–H25", "length_ang": 1.139, "bond_order": 0.49}]}, {"point": "intermediate 2", "what": "an adduct", "molecules": "Si₄H₁₀O₁₃F⁻ + 3 H₂O", "free_energy_at_25_C_kJ_per_mol": {"ωB97M-V": -40.4, "PBE0-D3(BJ)": -32.2, "r²SCAN-D4": -39.5, "LC-ωPBE-D3(BJ)": -34.5, "ωB97M-V in C-PCM": -47.9}, "energy_without_thermal_terms_by_ωB97M-V_kJ_per_mol": -129.0, "centre": "Si6", "centre's_charge": 1.92, "centre's_neighbours": [{"atoms": "Si6–O13", "group": "O(Si), which leaves", "length_ang": 1.724, "bond_order": 0.55, "charge": -1.03, "hydrogen_bonds_accepted": 0}, {"atoms": "Si6–O5", "group": "O(Si)", "length_ang": 1.664, "bond_order": 0.64, "charge": -1.02, "hydrogen_bonds_accepted": 0, "angle_from_the_leaving_atom": 94}, {"atoms": "Si6–F7", "group": "F", "length_ang": 1.771, "bond_order": 0.45, "charge": -0.63, "hydrogen_bonds_accepted": 1, "angle_from_the_leaving_atom": 177}, {"atoms": "Si6–O8", "group": "O(Si)", "length_ang": 1.677, "bond_order": 0.65, "charge": -1.02, "hydrogen_bonds_accepted": 0, "angle_from_the_leaving_atom": 92}, {"atoms": "Si6–O19", "group": "OH", "length_ang": 1.683, "bond_order": 0.69, "charge": -0.87, "hydrogen_bonds_accepted": 1, "angle_from_the_leaving_atom": 90}]}, {"point": "saddle 2", "what": "Between the two ends of its descents, Si6–O13 breaks.", "unstable_mode_per_cm": "170i", "that_mode_mostly_changes": ["Si6–O13"], "free_energy_at_25_C_kJ_per_mol": {"ωB97M-V": -14.1, "PBE0-D3(BJ)": -7.0, "r²SCAN-D4": -15.7, "LC-ωPBE-D3(BJ)": -7.5, "ωB97M-V in C-PCM": -16.6}, "energy_without_thermal_terms_by_ωB97M-V_kJ_per_mol": -104.2, "centre": "Si6", "centre's_charge": 1.95, "centre's_neighbours": [{"atoms": "Si6–O13", "group": "O(Si), which leaves", "length_ang": 2.268, "bond_order": 0.23, "charge": -1.02, "hydrogen_bonds_accepted": 2}, {"atoms": "Si6–O5", "group": "O(Si)", "length_ang": 1.636, "bond_order": 0.69, "charge": -1.01, "hydrogen_bonds_accepted": 0, "angle_from_the_leaving_atom": 84}, {"atoms": "Si6–F7", "group": "F", "length_ang": 1.654, "bond_order": 0.55, "charge": -0.62, "hydrogen_bonds_accepted": 0, "angle_from_the_leaving_atom": 176}, {"atoms": "Si6–O8", "group": "O(Si)", "length_ang": 1.629, "bond_order": 0.71, "charge": -1.02, "hydrogen_bonds_accepted": 0, "angle_from_the_leaving_atom": 85}, {"atoms": "Si6–O20", "group": "OH", "length_ang": 1.64, "bond_order": 0.77, "charge": -0.9, "hydrogen_bonds_accepted": 0, "angle_from_the_leaving_atom": 82}]}, {"point": "the products' complex", "molecules": "Si₃H₆O₉F⁻ + SiH₄O₄ + 3 H₂O", "free_energy_at_25_C_kJ_per_mol": {"ωB97M-V": -41.8, "PBE0-D3(BJ)": -49.8, "r²SCAN-D4": -55.3, "LC-ωPBE-D3(BJ)": -36.7, "ωB97M-V in C-PCM": -48.1}, "energy_without_thermal_terms_by_ωB97M-V_kJ_per_mol": -129.7, "centre": "Si6", "centre's_charge": 1.96, "centre's_neighbours": [{"atoms": "Si6–O13", "group": "OH(Si), which leaves", "length_ang": 3.477, "bond_order": 0, "charge": -0.92, "hydrogen_bonds_accepted": 1}, {"atoms": "Si6–O5", "group": "O(Si)", "length_ang": 1.628, "bond_order": 0.7, "charge": -1.02, "hydrogen_bonds_accepted": 0}, {"atoms": "Si6–F7", "group": "F", "length_ang": 1.62, "bond_order": 0.6, "charge": -0.59, "hydrogen_bonds_accepted": 0}, {"atoms": "Si6–O8", "group": "O(Si)", "length_ang": 1.634, "bond_order": 0.69, "charge": -1.03, "hydrogen_bonds_accepted": 0}, {"atoms": "Si6–O19", "group": "O", "length_ang": 1.578, "bond_order": 0.96, "charge": -1.06, "hydrogen_bonds_accepted": 2}]}], "barrier": {"at_25_C_kJ_per_mol": {"ωB97M-V": 54.8, "PBE0-D3(BJ)": 64.5, "r²SCAN-D4": 60.3, "LC-ωPBE-D3(BJ)": 56.9, "ωB97M-V in C-PCM": 57.0}, "range_over_the_methods_kJ_per_mol": 9.7, "that_range_as_percent_of_ωB97M-V's_barrier": 18, "by_ωB97M-V_it_runs": "from the reactants' complex to held point 1", "its_parts_by_ωB97M-V_kJ_per_mol": {"energy_in_a_vacuum": 51.8, "the_continuum": -4.7, "zero_point_energy": 2.2, "thermal_enthalpy": -2.9, "minus_T_times_entropy": 8.5}, "the_same_rise_by_the_structures'_B3LYP-D4_kJ_per_mol": 65.9}, "rates": [{"celsius": 25, "barrier_by_ωB97M-V_kJ_per_mol": 54.8, "log10_of_the_rate_per_second_with_1_mol_per_L_of_etchant": {"ωB97M-V": 3.2, "PBE0-D3(BJ)": 1.5, "r²SCAN-D4": 2.2, "LC-ωPBE-D3(BJ)": 2.8, "ωB97M-V in C-PCM": 2.8}, "log10_of_the_dilute_rate_constant_from_the_separate_reactants_by_ωB97M-V_L_per_mol_s": "so high that the reactants' meeting would limit it"}, {"celsius": 80, "barrier_by_ωB97M-V_kJ_per_mol": 56.0, "log10_of_the_rate_per_second_with_1_mol_per_L_of_etchant": {"ωB97M-V": 4.6, "PBE0-D3(BJ)": 3.2, "r²SCAN-D4": 3.8, "LC-ωPBE-D3(BJ)": 4.3, "ωB97M-V in C-PCM": 4.3}}], "another_path": {"mechanism": "associative: the centre takes a new group, and the bond breaks afterwards", "points": ["the reactants' complex", {"point": "saddle 3", "what": "Between the two ends of its descents, Si6–O18 forms and H25 moves from O18 to O10.", "unstable_mode_per_cm": "665i", "that_mode_mostly_changes": ["O10–H25", "O18–H25"], "free_energy_at_25_C_kJ_per_mol": {"ωB97M-V": 5.6, "PBE0-D3(BJ)": 4.3, "r²SCAN-D4": -4.1, "LC-ωPBE-D3(BJ)": 6.9, "ωB97M-V in C-PCM": 1.4}, "energy_without_thermal_terms_by_ωB97M-V_kJ_per_mol": -80.1, "centre": "Si6", "centre's_charge": 1.94, "centre's_neighbours": [{"atoms": "Si6–O13", "group": "O(Si), which leaves", "length_ang": 1.653, "bond_order": 0.67, "charge": -1.03, "hydrogen_bonds_accepted": 0}, {"atoms": "Si6–O5", "group": "O(Si)", "length_ang": 1.722, "bond_order": 0.59, "charge": -1.03, "hydrogen_bonds_accepted": 0, "angle_from_the_leaving_atom": 97}, {"atoms": "Si6–F7", "group": "F", "length_ang": 1.636, "bond_order": 0.6, "charge": -0.59, "hydrogen_bonds_accepted": 0, "angle_from_the_leaving_atom": 117}, {"atoms": "Si6–O8", "group": "O(Si)", "length_ang": 1.675, "bond_order": 0.66, "charge": -1.03, "hydrogen_bonds_accepted": 1, "angle_from_the_leaving_atom": 117}, {"atoms": "Si6–O18", "group": "OH₂", "length_ang": 1.898, "bond_order": 0.43, "charge": -0.77, "hydrogen_bonds_accepted": 0, "angle_from_the_leaving_atom": 89}], "other_changing_bonds": [{"atoms": "O10–H25", "length_ang": 1.263, "bond_order": 0.37}, {"atoms": "O18–H25", "length_ang": 1.169, "bond_order": 0.46}]}, "intermediate 2", "saddle 2", "the products' complex"], "barrier_at_25_C_kJ_per_mol": {"ωB97M-V": 56.6, "PBE0-D3(BJ)": 62.1, "r²SCAN-D4": 58.0, "LC-ωPBE-D3(BJ)": 54.2, "ωB97M-V in C-PCM": 59.2}}, "net_reaction": {"about": "That bond's reaction with the neutral reagent, between separate molecules in the continuum with no explicit water, each at 1 mol/L but for water, which is pure. Against eight measured equilibria, ωB97M-V's net reactions are 28 kJ/mol (109%) too favourable for the four in which HF replaces a borate's OH, and 6 (47%) off on average for the rest.", "smiles": "O + O[Si](O)(O)O[Si](F)(O[Si](O)(O)O)O[Si](O)(O)O >> O[Si](O)(O)O + O[Si](O)(O)O[Si](O)(F)O[Si](O)(O)O", "free_energy_at_25_C_kJ_per_mol": {"ωB97M-V": 7.4, "PBE0-D3(BJ)": 12.2, "r²SCAN-D4": 10.0, "LC-ωPBE-D3(BJ)": 10.5, "CCSD(T)": 10.1, "ωB97M-V in C-PCM": 10.3}, "energy_without_thermal_terms_by_ωB97M-V_kJ_per_mol": 39.8}, "starts_in_the_search": 10158, "doubts": ["Some of these results are doubtful; see the notes after them."], "series": ["SiF–OSi(OH)₃, with F or OSi(OH)₃ on the centre, in which what changes is the number of OSi(OH)₃ groups on the centre", "Si(OSi(OH)₃)₂F–OSi(OH)₃ with each etchant"], "structures_ang": {"the separate cluster": ["O 1.447 1.631 1.562", "Si 2.224 1.327 0.147", "O 2.985 -0.105 0.112", "O 3.304 2.518 -0.088", "O 1.029 1.376 -0.967", "Si -0.309 0.701 -1.556", "F -0.598 1.353 -2.981", "O -1.577 1.007 -0.609", "Si -2.195 1.024 0.904", "O -2.295 -0.567 1.300", "O -3.701 1.633 0.920", "O -1.255 1.888 1.903", "O -0.114 -0.884 -1.768", "Si -0.033 -2.355 -1.057", "O -1.381 -2.660 -0.209", "O 0.190 -3.532 -2.154", "O 1.323 -2.264 -0.135", "H 1.941 1.616 2.397", "H 2.442 -0.926 0.035", "H 3.981 2.428 -0.775", "H -2.549 -0.827 2.199", "H -3.829 2.592 0.853", "H -0.273 1.814 1.831", "H -1.755 -1.947 0.363", "H -0.559 -3.847 -2.684", "H 1.557 -2.996 0.456"], "the reactants' complex": ["O -1.828 1.474 1.634", "Si -1.132 2.894 1.214", "O -2.237 4.091 1.260", "O 0.127 3.258 2.175", "O -0.669 2.839 -0.354", "Si -0.046 1.985 -1.574", "F -0.081 2.944 -2.858", "O -0.932 0.689 -1.919", "Si -1.532 -0.699 -1.214", "O -0.399 -1.364 -0.305", "O -2.871 -0.245 -0.359", "O -2.061 -1.613 -2.458", "O 1.494 1.619 -1.284", "Si 2.676 0.520 -0.962", "O 3.412 0.926 0.430", "O 3.880 0.644 -2.065", "O 2.047 -0.971 -0.993", "O -0.209 -0.571 2.160", "O 1.792 1.168 2.566", "O -0.199 -3.989 -0.034", "O -1.765 -4.296 -2.237", "H -1.251 0.730 1.967", "H -2.675 4.287 2.101", "H 0.792 2.545 2.368", "H -0.473 -1.279 2.766", "H -2.693 0.391 0.366", "H -1.961 -2.600 -2.401", "H 2.852 1.015 1.245", "H 3.707 0.339 -2.968", "H 1.076 -1.129 -0.721", "H -0.270 -0.946 1.219", "H 2.213 1.086 3.436", "H 1.130 0.428 2.505", "H -0.246 -2.991 -0.112", "H 0.735 -4.211 -0.161", "H -1.151 -4.312 -1.458", "H -1.250 -4.657 -2.975"], "held point 1": ["O 3.789 1.503 -0.385", "Si 2.734 1.749 0.859", "O 3.302 2.995 1.747", "O 2.691 0.421 1.831", "O 1.320 2.044 0.170", "Si -0.243 1.470 -0.170", "F -0.681 2.848 -0.903", "O -0.734 1.193 1.361", "Si -0.712 0.018 2.526", "O 0.487 0.408 3.596", "O -0.573 -1.420 1.857", "O -2.120 0.123 3.381", "O 0.174 0.213 -1.144", "Si 1.222 -1.041 -1.205", "O 2.658 -0.621 -1.862", "O 0.631 -2.191 -2.188", "O 1.480 -1.543 0.335", "O -2.189 0.978 -0.678", "O -2.550 -1.586 0.174", "O -2.044 -2.211 -2.386", "O -2.452 0.364 -3.308", "H 4.720 1.324 -0.177", "H 2.815 3.276 2.537", "H 2.410 -0.411 1.375", "H 1.376 0.457 3.186", "H -1.788 -1.622 0.846", "H -2.322 0.965 3.815", "H 3.167 0.099 -1.432", "H -0.355 -2.260 -2.294", "H 0.649 -1.570 0.950", "H -2.293 0.877 -1.662", "H -2.420 0.078 -0.326", "H -3.351 -1.855 0.648", "H -2.310 -2.093 -1.435", "H -2.492 -3.011 -2.701", "H -1.675 0.626 -3.825", "H -2.320 -0.595 -3.117"], "intermediate 1": ["O 3.789 1.503 -0.385", "Si 2.734 1.749 0.859", "O 3.302 2.995 1.747", "O 2.691 0.421 1.831", "O 1.320 2.044 0.170", "Si -0.243 1.470 -0.170", "F -0.681 2.848 -0.903", "O -0.734 1.193 1.361", "Si -0.712 0.018 2.526", "O 0.487 0.408 3.596", "O -0.573 -1.420 1.857", "O -2.120 0.123 3.381", "O 0.174 0.213 -1.144", "Si 1.222 -1.041 -1.205", "O 2.658 -0.621 -1.862", "O 0.631 -2.191 -2.188", "O 1.480 -1.543 0.335", "O -2.189 0.978 -0.678", "O -2.550 -1.586 0.174", "O -2.044 -2.211 -2.386", "O -2.452 0.364 -3.308", "H 4.720 1.324 -0.177", "H 2.815 3.276 2.537", "H 2.410 -0.411 1.375", "H 1.376 0.457 3.186", "H -1.788 -1.622 0.846", "H -2.322 0.965 3.815", "H 3.167 0.099 -1.432", "H -0.355 -2.260 -2.294", "H 0.649 -1.570 0.950", "H -2.293 0.877 -1.662", "H -2.420 0.078 -0.326", "H -3.351 -1.855 0.648", "H -2.310 -2.093 -1.435", "H -2.492 -3.011 -2.701", "H -1.675 0.626 -3.825", "H -2.320 -0.595 -3.117"], "saddle 1": ["O -1.926 -2.894 0.910", "Si -0.715 -1.875 1.280", "O -0.055 -2.378 2.676", "O 0.459 -1.896 0.117", "O -1.278 -0.351 1.427", "Si -0.947 1.181 0.912", "F -1.380 2.390 1.919", "O -0.447 1.358 -0.665", "Si -0.923 0.641 -2.085", "O -2.476 0.285 -1.920", "O -0.037 -0.724 -2.322", "O -0.506 1.645 -3.317", "O 0.678 1.234 1.533", "Si 2.127 1.314 0.819", "O 2.524 -0.123 0.122", "O 3.202 1.680 1.999", "O 2.240 2.504 -0.308", "O -2.722 1.325 0.250", "O -3.163 -2.247 -1.374", "O 2.595 -0.335 -2.631", "O 0.852 -0.169 3.948", "H -2.412 -2.702 0.058", "H 0.334 -1.655 3.236", "H 0.215 -1.622 -0.802", "H -2.768 0.807 -0.764", "H 0.928 -0.594 -2.541", "H -0.877 2.540 -3.326", "H 1.855 -0.849 0.204", "H 4.148 1.558 1.829", "H 1.516 2.504 -0.956", "H -3.408 0.971 0.836", "H -2.861 -2.800 -2.110", "H -2.902 -1.315 -1.624", "H 2.802 0.512 -3.055", "H 2.721 -0.178 -1.666", "H 1.781 -0.177 4.225", "H 0.824 0.433 3.169"], "intermediate 2": ["O 1.022 2.690 2.764", "Si 0.481 1.327 2.050", "O 1.060 0.092 2.945", "O -1.181 1.297 2.008", "O 0.938 1.256 0.515", "Si 0.556 0.958 -1.077", "F 0.556 2.706 -1.360", "O -1.064 0.946 -1.509", "Si -2.308 -0.078 -1.284", "O -3.667 0.590 -1.919", "O -2.150 -1.543 -1.989", "O -2.586 -0.262 0.322", "O 0.582 -0.755 -0.879", "Si 0.874 -2.124 -0.127", "O -0.133 -3.181 -0.919", "O 2.445 -2.557 -0.203", "O 0.496 -2.154 1.474", "O 3.669 -1.113 -2.122", "O 1.784 0.844 -2.223", "O -2.130 -2.504 1.830", "O 0.868 4.473 0.700", "H 0.990 3.466 2.147", "H 0.917 -0.796 2.533", "H -1.660 1.385 2.846", "H -3.715 0.713 -2.878", "H -1.450 -2.152 -1.664", "H -2.112 0.350 0.941", "H -0.280 -4.069 -0.561", "H 2.966 -2.100 -0.917", "H -0.468 -2.307 1.687", "H 3.692 -1.553 -2.985", "H 2.061 1.699 -2.582", "H 2.995 -0.392 -2.216", "H -2.450 -2.311 2.724", "H -2.418 -1.736 1.280", "H 0.733 3.852 -0.052", "H 0.086 5.045 0.698"], "saddle 2": ["O 2.191 -1.402 1.430", "Si 0.874 -2.337 1.716", "O 0.954 -2.925 3.236", "O 0.835 -3.656 0.758", "O -0.483 -1.469 1.480", "Si -1.208 -0.003 1.515", "F -1.510 0.056 3.141", "O -0.229 1.296 1.433", "Si 1.161 1.882 0.804", "O 1.175 3.504 0.857", "O 2.448 1.402 1.691", "O 1.240 1.303 -0.732", "O -0.945 -0.085 -0.736", "Si -1.034 -1.448 -1.577", "O 0.377 -2.303 -1.609", "O -2.183 -2.487 -1.004", "O -1.427 -1.190 -3.158", "O 2.690 -0.935 -1.178", "O -0.963 4.405 -0.492", "O -2.787 0.131 1.093", "O -2.028 2.197 -1.699", "H 2.495 -1.316 0.489", "H 0.941 -2.313 3.986", "H 0.664 -3.431 -0.186", "H 0.412 3.931 0.378", "H 2.513 0.427 1.789", "H 0.411 0.748 -0.904", "H 1.234 -1.813 -1.621", "H -2.135 -2.708 -0.062", "H -2.177 -0.605 -3.341", "H 3.534 -0.927 -1.655", "H -1.651 4.738 0.104", "H -1.362 3.604 -0.923", "H -2.933 0.166 0.137", "H 2.364 -0.003 -1.138", "H -1.635 1.343 -1.375", "H -1.822 2.224 -2.646"], "the products' complex": ["O -3.276 1.271 -0.232", "Si -2.387 0.907 -1.539", "O -2.074 -0.700 -1.607", "O -3.349 1.380 -2.777", "O -0.985 1.728 -1.591", "Si 0.599 1.950 -1.286", "F 0.918 3.406 -1.922", "O 0.781 2.174 0.322", "Si 1.190 1.577 1.782", "O 0.851 2.664 2.953", "O 0.239 0.309 2.180", "O 2.774 1.206 1.808", "O 0.514 -1.497 -1.737", "Si 1.017 -2.441 -0.503", "O 0.618 -3.964 -0.960", "O 2.617 -2.331 -0.233", "O 0.250 -2.054 0.901", "O 3.611 0.147 -0.509", "O 1.534 0.833 -1.894", "O -2.416 -2.086 0.822", "O -2.483 0.355 2.169", "H -2.982 0.972 0.667", "H -1.137 -1.010 -1.725", "H -3.021 1.273 -3.682", "H 1.260 3.541 2.906", "H 0.341 -0.561 1.711", "H 3.184 0.839 0.978", "H 0.635 -4.667 -0.295", "H 3.069 -1.449 -0.318", "H -0.751 -2.132 0.902", "H 4.465 0.337 -0.926", "H 0.953 -0.571 -1.846", "H 2.887 0.482 -1.134", "H -2.586 -1.329 1.424", "H -2.477 -1.683 -0.071", "H -1.503 0.429 2.276", "H -2.879 0.696 2.985"], "saddle 3": ["O 2.419 1.775 -0.049", "Si 1.923 1.134 1.395", "O 2.287 -0.466 1.468", "O 2.832 1.741 2.612", "O 0.352 1.416 1.576", "Si -1.097 1.394 0.648", "F -1.704 2.612 1.556", "O -0.292 1.589 -0.808", "Si -0.478 0.837 -2.276", "O -2.043 0.519 -2.426", "O 0.415 -0.545 -2.272", "O 0.199 1.788 -3.431", "O -1.562 -0.137 1.058", "Si -1.116 -1.703 1.006", "O 0.304 -1.808 0.164", "O -2.298 -2.599 0.341", "O -0.875 -2.331 2.482", "O -2.695 1.579 -0.361", "O 1.354 -1.640 3.841", "O 3.057 -0.112 -2.041", "O -2.990 -1.962 -2.160", "H 1.647 2.060 -0.577", "H 1.684 -1.049 0.942", "H 2.849 2.700 2.743", "H -2.536 1.039 -1.386", "H 1.407 -0.436 -2.259", "H -0.168 2.674 -3.569", "H 0.327 -1.446 -0.757", "H -2.600 -2.366 -0.582", "H -0.086 -2.052 3.018", "H -3.486 1.233 0.079", "H 1.214 -0.940 4.498", "H 1.833 -1.201 3.103", "H 3.013 0.534 -1.302", "H 3.506 -0.887 -1.669", "H -3.947 -1.908 -2.296", "H -2.649 -1.035 -2.307"]}, "notes_on_the_results": {"doubts": ["The highest point of the climb is held point 1, and no saddle, so the barrier is only a rough one."]}, "run_times": ["search by a learned potential (OrbMol-v2) plus a model of solvation (37 atoms): 1,015 s on 32 vCPUs (AMD EPYC).", "convergence of saddles, with the descents to their ends, by B3LYP-D4 in C-PCM water, in PySCF, 4 runs (37 atoms): 1,698 to 5,852 s each on 16 vCPUs (AMD EPYC, Intel Xeon).", "relaxation of the lowest candidates by B3LYP-D4 in C-PCM water, in PySCF, 5 runs (26 to 37 atoms): 994 to 1,552 s each on 16 vCPUs (AMD EPYC).", "vibrations by B3LYP-D4 in C-PCM water, in PySCF, 15 runs (26 to 37 atoms): 688 to 1,610 s each on 32 vCPUs (AMD EPYC, Intel Xeon).", "def2-TZVPD single points in PySCF, in four functionals in SMD water, and in ωB97M-V also in C-PCM and a vacuum, 7 runs (37 atoms): 1,074 to 1,486 s each on 16 vCPUs (AMD EPYC, Intel Xeon).", "search by a learned potential (OrbMol-v2) plus a model of solvation, 5 runs (11 to 37 atoms): 147 to 825 s each on 16 vCPUs (AMD EPYC, Intel Xeon).", "relaxed scan of a bond by B3LYP-D4 in C-PCM water, in PySCF (37 atoms): 558 s on 16 vCPUs (Intel Xeon).", "relaxation of the lowest candidates by B3LYP-D4 in C-PCM water, in PySCF, 3 runs (3 to 11 atoms): 17 to 108 s each on 4 vCPUs (AMD EPYC).", "vibrations by B3LYP-D4 in C-PCM water, in PySCF, 3 runs (3 to 11 atoms): 7 to 101 s each on 4 vCPUs (AMD EPYC).", "search by a learned potential (OrbMol-v2) plus a model of solvation, 2 runs (3 to 9 atoms): 10 to 208 s each on 4 vCPUs (AMD EPYC).", "relaxation of the lowest candidates by B3LYP-D4 in C-PCM water, in PySCF (20 atoms): 284 s on 8 vCPUs (AMD EPYC).", "vibrations by B3LYP-D4 in C-PCM water, in PySCF (20 atoms): 768 s on 16 vCPUs (AMD EPYC).", "def2-TZVPD single points in PySCF, in four functionals in SMD water, and in ωB97M-V also in C-PCM and a vacuum (26 atoms): 890 s on 8 vCPUs (Intel Xeon).", "def2-TZVPD single points in PySCF, in four functionals in SMD water, and in ωB97M-V also in C-PCM and a vacuum, 4 runs (3 to 20 atoms): 18 to 906 s each on 4 vCPUs (AMD EPYC, Intel Xeon)."]}